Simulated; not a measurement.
{"formula": "Ba3Cu2Cd2Sb4", "space_group": "P-3m1", "property": "relaxed structure and formation energy", "method": {"name": "r²SCAN+rVV10", "program": "dft"}, "notes": ["A learned potential took the relaxation's first steps, and DFT finished it. No distortion of lower symmetry was looked for, except any that an order of spins or orbitals brings, so the crystal may be unstable against one.", "The values with spin–orbit coupling rest on a further run, with no atom moved. All the others leave it out.", "The hull is built from a list of measured and predicted phases of these elements, in the same method. Most of those were relaxed by a learned potential and then loosely by DFT, which in a few left the potential's cell as it was.", "In our tests the cohesive energies of 22 transition metals missed by 0.4 eV per atom on average, and a compound carries its elements' errors in proportion.", "A label such as Ba1 counts that element's sites, in the structure's order.", "The formation energy is relative to bcc Ba, fcc Cu, hcp Cd and rhombohedral Sb.", "Our list of phases has no other structure of this formula, so none was compared.", "Its two gaps alone don't show whether spin–orbit coupling has inverted the bands.", "With spin–orbit coupling a gap in r²SCAN+rVV10 is usually too narrow, unless the bands are inverted, so it needn't be nearer the real one than the gap without."], "caution": "Some of these results are doubtful; see the notes after them.", "structure": {"cell": {"a": 4.671, "c": 17.564}, "sites": [["Ba", "1a", 0, 0, 0], ["Ba", "2c", 0, 0, 0.2659], ["Cu", "2d", "1/3", "2/3", 0.1339], ["Cd", "2d", "1/3", "2/3", 0.559], ["Sb", "2d", "1/3", "2/3", 0.3891], ["Sb", "2d", "1/3", "2/3", 0.8671]], "relaxed_in": "r²SCAN+rVV10", "before_relaxation": {"source": "a calculated one, made by putting other elements into a structure from the Materials Project or the Crystallography Open Database and relaxing it with the learned potential PET-OMat", "space_group": "P-3m1", "cell": {"a": 4.734, "c": 17.733}, "sites": [["Ba", "1a", 0, 0, 0], ["Ba", "2c", 0, 0, 0.2655], ["Cu", "2d", "1/3", "2/3", 0.1342], ["Cd", "2d", "1/3", "2/3", 0.5593], ["Sb", "2d", "1/3", "2/3", 0.3881], ["Sb", "2d", "1/3", "2/3", 0.8671]]}}, "values": {"formation_energy_eV_per_atom": -0.758, "energy_above_hull_meV_per_atom": 31, "cohesive_energy_eV_per_atom": 3.37, "band_gap_eV": 0.32, "gap_is_direct": false, "least_direct_gap_eV": 0.44, "density_g_per_cm3": 6.26, "volume_Å3_per_atom": 30.17, "magnetic_order": "none", "formation_energy_with_spin_orbit_eV_per_atom": -0.759, "band_gap_with_spin_orbit_eV": 0.17, "least_direct_gap_with_spin_orbit_eV": 0.3, "dimensions_of_bonding": 3, "is_polar": false, "nearest_neighbours_Å": {"Cu–Sb": 2.7, "Cd–Sb": 2.85, "Ba–Sb": 3.46}, "neighbours": {"Ba1": "6 Sb at 3.57 Å and 6 Cu at 3.58 Å", "Ba2": "6 Sb (3 at 3.46 and 3 at 3.57 Å) and 3 Cu at 3.56 Å", "Cu": "3 Sb at 2.70 Å and 6 Ba (3 at 3.56 and 3 at 3.58 Å)", "Cd": "4 Sb (3 at 2.85 and 1 at 2.98 Å) and 3 Cd at 3.40 Å", "Sb1": "4 Cd (3 at 2.85 and 1 at 2.98 Å) and 3 Ba at 3.46 Å", "Sb2": "3 Cu at 2.70 Å and 6 Ba at 3.57 Å"}, "lowest_mixture_of_other_formulas": [{"formula": "Ba3Cd2Sb4", "space_group": "C2/m", "share_of_atoms": 0.818, "formation_energy_eV_per_atom": -0.964, "structure_is_from": "the Materials Project"}, {"formula": "Cu", "share_of_atoms": 0.182}], "energy_above_that_mixture_meV_per_atom": 31}, "notes_on_the_results": {"notes": ["With a gap as narrow as this crystal's, r²SCAN+rVV10 can put the wrong valley lowest, as it does in Ge.", "No moments survive from a start with parallel spins.", "The band gap is indirect, from Γ to L. The least direct gap lies at Γ.", "In r²SCAN+rVV10, a gap as narrow as this crystal's is often half the real one, or less."], "on_the_method": {"known_error": "On compounds with a large volume per atom in our tests, it missed measured formation enthalpies by 0.06 eV per atom and volumes by 1.7% on average. Its competing phases and elements may have used any of our builds. Put on one zero, their energies agreed within 0.13 meV per atom in nine of ten, but about one magnetic run in fifty ended in another state."}}, "run_times": {"relaxation_and_ground_state": ["r²SCAN+rVV10 single point, 5 runs (11 atoms): from 11 s (54 k-points, light settings) to 19 s (36 k-points, spin-polarised) on 4 vCPUs (Intel Xeon), summing to 74 s.", "r²SCAN+rVV10 single point (11 atoms, 256 k-points): 14 s on 16 vCPUs (Intel Xeon).", "r²SCAN+rVV10 relaxation (11 atoms, 72 k-points, 5 steps): 8 s on 16 vCPUs (Intel Xeon).", "r²SCAN+rVV10 single point with band energies, 2 runs (11 atoms, 98 k-points): 8 s (bands at 30 k-points) and 12 s (bands at 73 k-points) on 16 vCPUs (Intel Xeon).", "r²SCAN+rVV10+SOC single point with band energies, 2 runs (11 atoms, 54 k-points): 11 s (bands at 9 k-points) and 19 s (with a search for the band edges over many further k-points) on 16 vCPUs (Intel Xeon).", "Together these used 24 vCPU-minutes."]}}